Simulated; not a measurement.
{"formula": "In3AlAs4", "space_group": "P-43m", "property": "a dopant's or impurity's charge states, levels and formation energy", "of": {"defect": "Mn on Al's site"}, "series": ["Guests on Al's site in In3AlAs4 (P-43m)", "Mn on Al's site in different crystals"], "results": {"r²SCAN+rVV10": {"method": {"name": "r²SCAN+rVV10 supercell at one k-point, searched from several starting structures in PBEsol, corrected for its size, and set against HSE06's band edges", "program": "VASP 6.6.1 for the supercells and the alignment of the band edges, and our DFT code for the host's permittivities, gap in HSE06 and competing phases, with our own scripts for the search, the relaxations and the size correction", "known_error": "As it's run here, against 45 measured levels of 3d metals on a site (19 in Si or Ge), this method was 0.21 eV off on average, or 17% of the gap (101% at worst), and mostly too high, where guessing mid-gap is 24% off. Any that it didn't find in the gap (8) count as at its edge. That missed our pass mark, since it often mistook the change from one guest to another. As it's run here, 30 levels of 3d metals were 0.19 eV from measured ones on average, or 22% of their mean depth, and mostly too high. Any that it didn't find in the gap (1) count as at its edge. The tests of the method as it's run here weren't blind: the calculation, and our rules for which values count, were refined after results on those cases had been seen, though nothing was fitted to them. With earlier builds and no larger supercell, a blind test passed our mark on 28 levels of Ti to Cu, nearly all in tetrahedral semiconductors, whose depths were 0.18 eV from measured ones on average (21% of the mean depth), though both in gaps of over 3.5 eV were 0.8 eV too high. Formation energies were checked only for 8 interstitial 3d metals in Si, and were 0.43 eV (16%) from measured ones on average, and mostly too low.", "formation_energies": "They are VASP's, all raised by 0.01 eV, which is our DFT code's difference from it on single points at a charge of −1, each with its own elements. That is because VASP's PAW files here are lighter."}, "values": {"host_band_gap_in_HSE06_eV": 1.04, "stable_charges": [0, -1], "transition_levels": [{"charges": "0/-1", "above_valence_band_eV": 0.2, "below_conduction_band_eV": 0.84}], "formation_energy_with_fermi_level_at_valence_band_top_eV": {"+2": 1.72, "0": 1.14, "-1": 1.34}, "formation_energy_with_fermi_level_in_mid_gap_eV": 0.82, "growth_for_these_energies": {"favours_the_defect": "most", "chemical_potentials_from_elements_at_0_K_eV": {"Mn": -1.04, "Al": -1.22}, "in_equilibrium_with": ["the phases into which the crystal would decompose, in its place", "solid MnAs from the Materials Project", "solid AlAs from the Materials Project"]}, "unpaired_electrons": {"0": 4, "-1": 5}}, "bader_charges": {"method": "Bader's partition of r²SCAN+rVV10's density in our DFT code, on VASP's structures and spins, in units of e. They are usually much smaller than formal charges.", "by_the_cell's_charge": {"0": {"guest": 0.95, "atom_that_it_replaces": 2.08, "nearest_neighbours": [{"element": "As", "count": 4, "mean_charge": -0.87, "in_the_perfect_crystal": -1.15}]}, "−1": {"guest": 0.95, "atom_that_it_replaces": 2.08, "nearest_neighbours": [{"element": "As", "count": 4, "mean_charge": -0.93, "in_the_perfect_crystal": -1.15}]}}}, "second_code": {"method": "Our DFT code repeated the stable states in r²SCAN+rVV10 as single points on VASP's structures and spins, with its own PAW files and its own energies of the elements. It then searched each for a lower electronic state, with the spin free and the atoms held. The structures, the band edges, any change in a larger supercell and any hydrogen-like estimate are taken from the first calculation, so those aren't checked.", "levels_above_valence_band": {"(0/−1)": {"VASP_eV": 0.2, "dft_eV": 0.2, "difference_as_percent_of_the_gap": 0.2}}, "formation_energy_from_the_elements_in_mid_gap": {"VASP_eV": 0.99, "dft_eV": 0.99, "difference_as_percent": 0.6}, "search_by_charge": {"0": "It found no state more than 0.05 eV lower.", "−1": "It found no state more than 0.05 eV lower."}}}, "HSE06": {"method": {"name": "HSE06 supercell at one k-point, with the atoms relaxed from where r²SCAN+rVV10 left them after a search in PBEsol, and corrected for its size", "program": "Our DFT code, after the semilocal runs in VASP 6.6.1, with our own scripts for the search, the relaxations and the size correction", "known_error": "As it's run here, against 45 measured levels of 3d metals on a site (19 in Si or Ge), this method was 0.18 eV off on average, or 16% of the gap (101% at worst), where guessing mid-gap is 24% off. Any that it didn't find in the gap (7) count as at its edge. That missed our pass mark, since it often mistook the change from one guest to another. As it's run here, 30 levels of 3d metals were 0.18 eV from measured ones on average, or 21% of their mean depth. Any that it didn't find in the gap (5) count as at its edge. The tests of the method as it's run here weren't blind: the calculation, and our rules for which values count, were refined after results on those cases had been seen, though nothing was fitted to them."}, "values": {"host_band_gap_eV": 1.04, "stable_charges": [0, -1], "further_charges_may_be_stable": true, "transition_levels": [{"charges": "0/-1", "above_valence_band_eV": null, "below_conduction_band_eV": null}]}}, "DD-RSH-CAM": {"method": {"name": "DD-RSH-CAM supercell at one k-point, with the atoms relaxed from where r²SCAN+rVV10 left them after a search in PBEsol, and corrected for its size", "program": "Our DFT code, after the semilocal runs in VASP 6.6.1, with our own scripts for the search, the relaxations and the size correction", "known_error": "As it's run here, against 42 measured levels of 3d metals on a site (19 in Si or Ge), this method was 0.23 eV off on average, or 19% of the gap (89% at worst), where guessing mid-gap is 24% off. Any that it didn't find in the gap (7) count as at its edge. That missed our pass mark, since it often mistook the change from one guest to another. It gave no value for 3 more. As it's run here, 27 levels of 3d metals were 0.44 eV from measured ones on average, or 51% of their mean depth. We count that as a miss. Any that it didn't find in the gap (7) count as at its edge. It gave no value for 3 more, which may be the harder ones. The tests of the method as it's run here weren't blind: the calculation, and our rules for which values count, were refined after results on those cases had been seen, though nothing was fitted to them."}, "values": {"host_band_gap_eV": 1.15, "stable_charges": [0, -1], "further_charges_may_be_stable": true, "transition_levels": [{"charges": "0/-1", "above_valence_band_eV": null, "below_conduction_band_eV": null}]}}}, "formation_energy_from_the_elements_in_mid_gap": {"about": "The guest comes from its element at 0 K, and any atom that it replaces returns to its own, so no compound limits their chemical potentials. The Fermi level is in the middle of HSE06's gap, and each method has its own lowest charge there. The elements have r²SCAN's structures and magnetic orders in each method, but for weak moments and moves worth under 0.05 eV, and any change that r²SCAN found in a larger supercell is added in each. Unless it's noted otherwise, the r²SCAN and rev-vdW-DF2 values are VASP's, shifted by our DFT code's difference from it on single points in r²SCAN. The HSE06 value comes from the same code and supercells as its levels, with no dispersion forces. The rev-vdW-DF2 value comes from single points in VASP on r²SCAN's structures and spins, at each charge within 0.5 eV of the lowest in r²SCAN. HSE06's and rev-vdW-DF2's formation energies haven't been checked against measurements.", "r²SCAN+rVV10": {"program": "VASP, shifted towards our DFT code", "charge": -1, "energy_eV": 0.99}, "HSE06": {"no_value": "It isn't settled in this method."}, "rev-vdW-DF2": {"program": "VASP, shifted towards our DFT code", "charge": -1, "energy_eV": 1.66}, "agreement": {"on_the_sign": "they agree", "spread_eV": 0.67, "spread_as_percent_of_the_mean_size": 51}}, "explaining_quantities": {"about": "These are for the first supercell, and the charges that came out stable, except those whose energy is only an estimate. Each functional relaxes from the last one's structure, and stops once it's predicted to gain under 8 meV more (16 in r²SCAN, after its first step), so distances may be a few hundredths of an Å off its own minimum, or still the last one's. One k-point can split bonds that should be equal, by as much as 6% for a soft centre in a narrow gap, and so a splitting of that size doesn't show a real distortion. A guest's move off its site may be false too. Orbitals are Kohn–Sham ones at the supercell's one k-point, which misses the band edges, and count from that functional's own valence-band top with no correction for the cell's charge, so they aren't transition levels. The nearest atoms needn't all be bonded.", "host_band_edges_on_r²SCAN+rVV10's_structure_with_the_mean_potentials_aligned": {"r²SCAN+rVV10": {"valence_band_top_eV": 0.0, "conduction_band_bottom_eV": 0.74}, "HSE06": {"valence_band_top_eV": -0.17, "conduction_band_bottom_eV": 0.87}}, "host_static_permittivity_in_r²SCAN_principal_values": [13.6, 13.6, 13.6], "r²SCAN+rVV10": {"moments_and_shares": "within VASP's atomic spheres", "nearest_atoms_of_the_replaced_atom_Å": {"As": [2.48, 2.48, 2.48, 2.48]}, "by_charge": {"0": {"nearest_atoms_Å": {"As": [2.46, 2.46, 2.47, 2.47]}, "guest_off_its_site_Å": 0.02, "largest_move_of_a_host_atom_Å": 0.09, "the_cell's_moment_μB": 4, "moment_on_the_guest_μB": 3.97, "highest_filled_orbital": {"eV": -0.18, "percent_on_the_guest": 18}, "lowest_empty_orbital": {"eV": 0.03, "percent_on_the_guest": 27}}, "-1": {"nearest_atoms_Å": {"As": [2.51, 2.51, 2.51, 2.51]}, "guest_off_its_site_Å": 0.01, "largest_move_of_a_host_atom_Å": 0.04, "the_cell's_moment_μB": 5, "moment_on_the_guest_μB": 4.25, "highest_filled_orbital": {"eV": -0.08, "percent_on_the_guest": 25}, "lowest_empty_orbital": {"eV": 2.07, "percent_on_the_guest": 27}}}}, "HSE06": {"moments_and_shares": "Hirshfeld's and Voronoi's, in our DFT code", "nearest_atoms_of_the_replaced_atom_Å": {"As": [2.48, 2.48, 2.48, 2.48]}, "by_charge": {"-1": {"is_settled": false, "nearest_atoms_Å": {"As": [2.54, 2.54, 2.55, 2.55]}, "guest_off_its_site_Å": 0.0, "largest_move_of_a_host_atom_Å": 0.07, "the_cell's_moment_μB": 5, "moment_on_the_guest_μB": 4.54, "highest_filled_orbital": {"eV": -0.25, "percent_on_the_guest": 9}, "lowest_empty_orbital": {"eV": 2.47, "percent_on_the_guest": 3}}}}, "DD-RSH-CAM": {"moments_and_shares": "Hirshfeld's and Voronoi's, in our DFT code", "nearest_atoms_of_the_replaced_atom_Å": {"As": [2.48, 2.48, 2.48, 2.48]}, "by_charge": {"-1": {"is_settled": false, "nearest_atoms_Å": {"As": [2.57, 2.57, 2.57, 2.57]}, "guest_off_its_site_Å": 0.0, "largest_move_of_a_host_atom_Å": 0.1, "the_cell's_moment_μB": 5, "moment_on_the_guest_μB": 4.7, "highest_filled_orbital": {"eV": -0.3, "percent_on_the_guest": 5}, "lowest_empty_orbital": {"eV": 2.52, "percent_on_the_guest": 1}}}}}, "structure": {"host": {"relaxed_in": "r²SCAN+rVV10", "relaxed_by": "our DFT code", "cell": {"a": 5.973}, "sites": [["In", "3c", 0, 0.5, 0.5], ["Al", "1a", 0, 0, 0], ["As", "4e", 0.2392, 0.2392, 0.2392]], "starting_structure": "an ordered model of a disordered alloy, made by putting other elements into a structure from the Materials Project or the Crystallography Open Database and relaxing it with the learned potential PET-OMat"}, "defect_in_r²SCAN+rVV10": {"supercell_vectors_Å": [[-5.973, -5.973, 5.973], [-5.973, 5.973, 5.973], [-5.973, 0.0, -11.945]], "the_16_nearest_atoms_from_the_guest_by_charge_Å": {"0": [["As", 1.46, -1.35, -1.46], ["As", -1.46, -1.34, 1.46], ["As", 1.46, 1.37, 1.46], ["As", -1.46, 1.37, -1.46], ["In", -2.98, -2.92, 0.0], ["In", 0.01, -2.93, 2.98], ["In", 2.99, -2.92, -0.01], ["In", 0.0, -2.93, -2.99], ["In", 0.02, 2.96, 2.97], ["In", 2.98, 2.95, 0.0], ["In", -2.98, 2.95, -0.01], ["In", -0.01, 2.95, -2.98], ["In", 3.04, 0.02, 3.03], ["In", -3.03, 0.02, -3.04], ["In", -3.05, 0.0, 3.03], ["In", 3.05, -0.01, -3.04]], "-1": [["As", -1.44, -1.46, 1.44], ["As", 1.44, -1.46, -1.45], ["As", 1.46, 1.45, 1.45], ["As", -1.44, 1.44, -1.46], ["In", -2.98, 2.98, -0.04], ["In", -2.98, -0.05, 2.98], ["In", 0.03, 2.99, 2.98], ["In", 2.99, 2.98, 0.02], ["In", 2.99, 0.02, 2.99], ["In", -2.98, 0.02, -3.0], ["In", -0.02, 2.99, -2.99], ["In", 2.99, -0.05, -2.99], ["In", -0.03, -3.0, 2.99], ["In", -2.99, -3.01, 0.03], ["In", 2.99, -3.0, -0.04], ["In", 0.04, -3.0, -3.0]]}}}, "notes": {"on all the methods": ["Charges from +4 to −4 were calculated, in a supercell of 48 atoms whose images lie 10.3 Å apart. There, at one mean-value k-point, away from Γ, VASP relaxed 58 defect structures with PBEsol, and then, with r²SCAN+rVV10, the best at each charge that the defect held. A relaxation stops, often at its first step in the second functional, once it is predicted to gain under 4 meV more in the first or 8 meV in the second (16 after its first step), and that gain is counted. One that runs out of steps may have up to 50 meV left. The size correction (after Kumagai and Oba) uses a static permittivity of 13.6. Of the structures in PBEsol, 12 began from random distortions, at charges of +1, 0 and −1. Where PBEsol left other forms near the best there, the lowest few were relaxed in r²SCAN+rVV10 too. That stage found no clearly lower state that is counted.", "With r²SCAN+rVV10, VASP also ran the states that are stable or nearly so in a larger supercell, of 96 atoms whose images lie 14.6 Å apart, but at a charge of 0, a carrier that was held in the first cell didn't stay localised there by our test, which can be too strict. So they all keep the first cell's energies, of which that state's is less sure than usual.", "Only the nearest neighbours are listed, so longer bonds may be left out.", "Every value leaves out spin–orbit coupling, which in r²SCAN+rVV10 narrows the host's gap by 0.10 eV (14%).", "The host was relaxed with its symmetry kept. On a coarser k-mesh that both codes took, VASP's gap with the supercell's PAW files differs from our DFT code's in HSE06 by −0.013 eV (−1.3%), and in DD-RSH-CAM by −0.074 eV (−6.4%). The conduction-band bottom is set by our DFT code's gap, so depths below it from VASP's cells would change by as much against VASP's own.", "DD-RSH-CAM's share of exact exchange comes from the electronic permittivity in r²SCAN, and wasn't made self-consistent. Fitted to the screening in the random-phase approximation on r²SCAN's bands, its inverse range is 1.17 Å⁻¹.", "The search can still miss a lower structure. In 91 settled defects of a random sample, twelve further random starting structures at each charge that they held lowered the least energy at some Fermi level by over 0.1 eV in 11, in r²SCAN's first supercell. The median of those falls was 0.4 eV (17% of the gap), and the largest 1.9 eV. Counting unstable charges too, 27 of 424 states fell by over 0.1 eV. This record's values include no such further random structures.", "These energies are the first supercell's alone, at one k-point. ", "To scale any error here, 0.1 eV is 9.6% of this crystal's gap in HSE06. The tests and other runs of ours that the methods' notes cite mostly used earlier builds of the programs."], "on r²SCAN+rVV10": ["Aligned by the mean electrostatic potential, HSE06's valence-band top lies 0.17 eV below r²SCAN+rVV10's, and its conduction-band bottom 0.13 eV above r²SCAN+rVV10's, whose gap is 0.74 eV with the supercell's settings. Unless it is said below, a deep level stays put while those edges move, so its depth changes by that edge's shift.", "No positive state was found to be stable in the gap (though the crossing (+1/0) lies only 0.23 eV inside the valence band).", "At a charge of 0, with four unpaired electrons and 91% of the atoms' spin on one Mn, it has 4 As at 2.47 Å, where Al had 4 As at 2.47 Å. At a charge of −1, with five unpaired electrons and 94% of the atoms' spin on one Mn, it has 4 As at 2.51 Å, where Al had 4 As at 2.47 Å.", "These energies put the crystal 8 meV per atom above its competing phases of other formulas, which is within the functional's error, so it is taken as level with them, which narrows the chemical potentials' range or fixes them.", "The following capture's numbers are only for information, and aren't settled, since a carrier didn't stay localised in the larger supercell. At a charge of 0 the defect can capture an electron from the conduction-band bottom, which frees 0.84 eV. The atoms then move, by 3.5 amu^½ Å in mass-weighted distance, and give 0.19 eV to phonons, so the emission peaks at 0.65 eV. Of that relaxation, 0.04 eV is the correction for the cell's size, mostly for the ions' polarisation beyond it. The motion and its forces are only those within the cell. By the forces that set off that motion, the phonons' mean energy is 20 meV, and so the Huang–Rhys factor is 9.5. That makes the band 0.14 eV wide at half its height in the cold, and 0.24 eV at 300 K. The two states' parabolas cross 0.57 eV up, which is the classical barrier to capture without light. Any error in HSE06's gap passes into these energies.", "Where Mn has a partly filled d or f shell, its levels are less sure, since r²SCAN misplaces such a shell.", "With the Fermi level at the valence-band top, the formation energy is 3.92 eV at a charge of −2 and 6.64 eV at −3. By these runs those charges are never stable, and in a larger cell the defect may not keep them.", "No formation energy is given at a charge of +4, where the spin that lay lowest in PBEsol had some of its charge in a band, so that the one that was kept may be an excited state.", "At a charge of +2 and +1, where it isn't stable, the last carriers may be the band's own, which only so small a cell holds near the defect.", "The chemical potentials rest on energies at 0 K in r²SCAN+rVV10, by our DFT code, of the elements, the host and any competing phases, each relaxed within its symmetry and searched for lower magnetic states in small cells. Those phases were picked from lists of known and predicted crystals by earlier calculations and learned potentials' estimates, so one may have been missed. Unmeasured cells that seem to be only the host with a little of the guest weren't counted.", "The formation energy depends only on the difference between the two chemical potentials, and other pairs may give the same."], "on HSE06": ["Our DFT code then relaxed the perfect cell and eight of the defect's structures in HSE06, on the same lattice but without dispersion forces. The perfect cell's atoms hardly moved. The valence-band top and the gap of 1.04 eV are HSE06's by our DFT code for the crystal's own cell, whose atoms were relaxed likewise, but on a k-mesh and with its symmetry kept. That hardly changed the gap.", "At each structure's end our DFT code searched for a lower electronic state, with the net spin free. The atoms were held in that search, so it can miss a state that is lower only once they have moved. At a charge of +4 it found a state 1.60 eV lower, with a net moment of 0.0 μB, which isn't counted, since a carrier is in a band or a wide orbital there, which gains too much by exchange with itself in so small a cell.", "As the Fermi level rises through the gap, the defect's charge goes from 0 to −1. (0/−1) isn't settled: at a charge of 0, a further hole may well be held like the one before it, but this method can't show by how much. It isn't known whether the defect can turn positive.", "Counting from the valence-band top, the study from r²SCAN+rVV10's energies, in the same gap, has (0/−1) at 0.20 eV.", "At a charge of −1, with five unpaired electrons and 91% of the atoms' spin on one Mn, it has 4 As at 2.54 Å, where Al had 4 As at 2.47 Å.", "In HSE06 some of the charge is in a band at a charge of −2 and −3, so those are left out.", "The defect's own relaxation in HSE06 gained 0.02 eV at +4, 0.08 eV at +2, 0.05 eV at +1, 0.06 eV at 0 and 0.03 eV at −1.", "Where Mn has a partly filled d or f shell, its levels are less sure, since its starting structures and spins come from semilocal functionals, and a hybrid too can misplace such a shell.", "These further numbers aren't settled. By HSE06's own states, at +4, +2, +1, 0, −1, −2 and −3, (0/−1) lies 0.01 eV inside the valence band."], "on DD-RSH-CAM": ["Our DFT code then relaxed the perfect cell and eight of the defect's structures in DD-RSH-CAM, on the same lattice but without dispersion forces. The perfect cell's atoms hardly moved. The valence-band top and the gap of 1.15 eV are DD-RSH-CAM's by our DFT code for the crystal's own cell, whose atoms were relaxed likewise, but on a k-mesh and with its symmetry kept. That hardly changed the gap. DD-RSH-CAM's share of exact exchange falls from 100% at short range to 9% at long range, which is the inverse of the crystal's electronic permittivity, and is half way between at 0.4 Å.", "At each structure's end our DFT code searched for a lower electronic state, with the net spin free. The atoms were held in that search, so it can miss a state that is lower only once they have moved. For the states that count it found none more than 0.03 eV lower.", "As the Fermi level rises through the gap, the defect's charge goes from 0 to −1. (0/−1) isn't settled: at a charge of 0, a further hole may well be held like the one before it, but this method can't show by how much. It isn't known whether the defect can turn positive.", "Counting from the valence-band top, the study from r²SCAN+rVV10's energies, in HSE06's gap of 1.0 eV, has (0/−1) at 0.20 eV. That puts (0/−1) 0.84 eV below HSE06's conduction-band bottom.", "At a charge of −1, with five unpaired electrons and 94% of the atoms' spin on one Mn, it has 4 As at 2.57 Å, where Al had 4 As at 2.47 Å.", "In DD-RSH-CAM some of the charge is in a band at a charge of +4, +2, −2 and −3, so those are left out.", "The defect's own relaxation in DD-RSH-CAM gained 0.19 eV at +1, 0.18 eV at 0 and 0.08 eV at −1.", "Where Mn has a partly filled d or f shell, its levels are less sure, since its starting structures and spins come from semilocal functionals, and a hybrid too can misplace such a shell.", "These further numbers aren't settled. By DD-RSH-CAM's own states, at +4, +2, +1, 0, −1, −2 and −3, (0/−1) lies 0.04 eV inside the valence band."]}, "run_times": ["HSE06 single point, with a search for lower states, in our DFT code (48 atoms): 199 s on 8 vCPUs (AMD EPYC).", "HSE06 relaxation, with a search for lower states, in our DFT code, 9 runs (48 atoms): 180 to 1,861 s each on 8 vCPUs (AMD EPYC, Intel Xeon).", "HSE06 band edges of the host in our DFT code, 2 runs (8 atoms): 14 to 26 s each on 16 vCPUs (AMD EPYC, Intel Xeon).", "HSE06 relaxation of the host's own cell in our DFT code (8 atoms): 22 s on 8 vCPUs (Intel Xeon).", "DD-RSH-CAM single point, with a search for lower states, in our DFT code (48 atoms): 219 s on 8 vCPUs (AMD EPYC).", "DD-RSH-CAM relaxation, with a search for lower states, in our DFT code, 9 runs (48 atoms): 167 to 2,386 s each on 8 vCPUs (AMD EPYC, Intel Xeon).", "DD-RSH-CAM band edges of the host in our DFT code, 2 runs (8 atoms): 13 to 25 s each on 16 vCPUs (AMD EPYC, Intel Xeon).", "DD-RSH-CAM relaxation of the host's own cell in our DFT code (8 atoms): 57 s on 8 vCPUs (Intel Xeon).", "HSE06 single point of a reference in our DFT code, 2 runs (1 to 29 atoms): 7 to 716 s each on 8 vCPUs (AMD EPYC).", "r²SCAN+rVV10 single point, with a search for lower states, in our DFT code, 3 runs (48 atoms): 69 to 102 s each on 8 vCPUs (AMD EPYC, Intel Xeon).", "r²SCAN+rVV10 single point of a reference in our DFT code, 2 runs (1 to 29 atoms): 6 to 79 s each on 8 vCPUs (AMD EPYC, Intel Xeon)."]}